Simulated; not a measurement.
{"molecule": "ZrCl(OH)2", "what": "How chlorodihydroxozirconium ionises, takes up an electron and breaks into ions, in the gas", "formula": "H2ClO2Zr", "ligands": {"OH": "hydroxo"}, "about": "Each species is calculated as one molecule in vacuum, in its lowest form found. Molecules are chosen to fill series, and some have never been made.", "series": ["The ions of MCl(OH)2, in the gas", "The ions of Zr(OH)2X, in the gas", "The ions of ZrClX2, in the gas", "The ions of ZrClₙ(OH)2, in the gas", "The ions of ZrCl₃₋ₙ(OH)ₙ, in the gas", "The ions of ZrCl(OH)ₙ, in the gas", "Ions by the loss of Cl from MCl(OH)2, in the gas", "Ions by the loss of X from Zr(OH)2X, in the gas", "Ions by the loss of Cl from ZrClX2, in the gas", "Ions by the loss of Cl from ZrCl₃₋ₙ(OH)ₙ, in the gas", "Ions by the loss of Cl from ZrCl(OH)ₙ, in the gas", "Ions by the loss of OH from MCl(OH)2, in the gas", "Ions by the loss of OH from Zr(OH)2X, in the gas", "Ions by the loss of X from ZrClX2, in the gas", "Ions by the loss of OH from ZrClₙ(OH)2, in the gas", "Ions by the loss of OH from ZrCl₃₋ₙ(OH)ₙ, in the gas", "Ions by the loss of OH from ZrCl(OH)ₙ, in the gas"], "method": {"program": "PySCF 2.15.1, with density fitting. Our own code converges most of its orbitals, by direct minimisation, moves the atoms, and does some of its sums in a faster order.", "structures": "Relaxed in ωB97X-D3(BJ) and def2-TZVP (def2-SVP on C and H past 12 atoms), with core potentials beyond Kr, and with diffuse s and p functions for an anion. Differences of its forces gave the harmonic vibrations. Hirshfeld's charges and spins rest on spherical, spin-restricted Hartree–Fock atoms in their ground configurations, with fractional fillings.", "search": "A neutral's shapes, conformers and spins were searched with the learned potential OrbMol-v2, and then with DFT. Each ion was relaxed in its likely spins, first in def2-SVP, from the neutral's structure, from forms that the potential proposed and, with up to 8 atoms, from stretched and bent ones. It's the lowest form that any start reached, even if its bonds changed. Other isomers weren't searched for, and may lie lower.", "energies": "Differences of single points on those structures, with all electrons and scalar relativity (X2C), in x2c-TZVPPall with diffuse s, p and d functions (on H, x2c-TZVPall with a diffuse s). Each electronic state is the lowest found in ωB97X-D3(BJ), and the other methods start from it. Open shells are unrestricted, and so is a singlet where that was found to lower it. The main method is ωB97M-V, whose VV10 term is added after convergence, and B2GP-PLYP is a double hybrid. Each species has the spin that is lowest in ωB97M-V, unless all three other functionals put another lower. PBE0, and r²SCAN more so, tend to spread a hole or an extra electron too widely, which makes such ions too stable. An anion counts only if it holds its electron, in ωB97M-V and at its own structure, since the energy of one that doesn't depends on the basis.", "CCSD(T)": "On BHandHLYP's determinant of the same state, in x2c-QZVPPall with diffuse s to f functions (on H, x2c-TZVPPall with diffuse s and p). The empty orbitals are cut to the natural ones with fillings over about 10⁻⁴, and MP2 adds the rest. The valence is correlated, with the outer core of groups 1 to 12 and the filled d shell of groups 13 and 14. It isn't extrapolated to a complete basis.", "shared_terms": "Every method's value includes the same spin–orbit shift, from two-component X2C with Boettger's screening, in a split-valence basis, with 30% exact and 70% non-collinear Slater exchange, whose spin part is scaled where a transition metal's spin would otherwise change. In tests that scaling itself lowered a state by up to 0.14 eV (2% of an ionisation energy), and which states had it isn't recorded. The shift can also miss much of a degenerate level's lowering, which matters most in small radicals of heavy metals. Adiabatic values and thresholds are for 0 K, with the same unscaled zero-point energies. Vertical ones have none. An affinity is positive where the anion lies below the neutral.", "neutrals_whose_search_was_refined_in_PBE0-D3(BJ)_in_dft": ["ZrCl(OH)2", "Zr(OH)2", "OH"]}, "checks_against_measurements": ["On 24 measured vertical ionisation energies of transition metals' compounds (d⁰ and d¹⁰ halides and oxides, metallocenes and two carbonyls), ωB97M-V is off by a mean of 0.22 eV (2.3%), which passes the limit of 5% that was set beforehand, as do its trends. It had no case like this one, so this counts as unchecked.", "On 23 measured adiabatic ionisation energies of transition metals' compounds (small oxides, carbonyls, Cp compounds and three monofluorides), ωB97M-V is off by a mean of 0.22 eV (2.9%), which passes the limit of 5% that was set beforehand, as do its trends. It had no case like this one, so this counts as unchecked.", "On 36 measured adiabatic electron affinities of transition metals' compounds (mostly oxides and carbonyls, with only two halides), ωB97M-V is off by a mean of 0.20 eV (9.8%), which passes the limit of 12% that was set beforehand, as do its trends. It had no case like this one, so this counts as unchecked.", "On 14 measured vertical detachment energies (two thirds of them of metal halides' closed-shell anions), ωB97M-V is off by a mean of 0.13 eV (2.7%), but that is too few to judge. It gave no value for 1 more. Its mean signed error is -2.0%, and its largest is 0.22 eV. Its differences between related molecules are 17% off, and 5 of the 5 that are clearly not zero have the right sign. The other methods' mean errors are PBE0-D3(BJ) 11.1% on 14, r²SCAN-D4 15.0% on 14, B2GP-PLYP-D3(BJ) 5.4% on 14, CCSD(T) 1.2% on 14.", "On 16 measured thresholds of dissociative ionisation (of halomethanes, three hydrides and three carbonyls), ωB97M-V is off by a mean of 0.25 eV (2.1%), which passes the limit of 3% that was set beforehand, as do its trends. It had no case like this one, so this counts as unchecked.", "Vertical affinities and the other thresholds have no check of their own."], "check_of_the_search": "120 of these molecules, of up to 25 atoms, were drawn at random and calculated again from other starts, with twice the search. Of 63 main-group ones, 59 kept their ionisation energies and adiabatic affinity within 0.05 eV (about 0.5% of an ionisation energy), and in 1 a value changed by over 0.2 eV or only one search found the ion. Of 57 with a transition metal, 54 kept their ionisation energies and adiabatic affinity within 0.05 eV (about 0.5% of an ionisation energy), and in none a value changed by over 0.2 eV or only one search found the ion.", "check_in_a_second_code": "Psi4 1.11 repeated ωB97M-V's single points for 56 small molecules drawn at random, from its own first guess and with no search for the electronic state. Of 99 adiabatic ionisation energies and affinities, 88 agree within 0.02 eV (about 0.2% of an ionisation energy, or 1% of an affinity), and 9 differ by over 0.1 eV. In 8 of those Psi4's total energies are the higher, as they would be if it stopped in a higher state. The median difference is 0.3 meV. ", "doubts": ["Some of these results are doubtful; see the notes after them."], "ionisation": {"vertical_ionisation_energy": {"eV": {"ωB97M-V": 7.07, "PBE0-D3(BJ)": 7.1, "r²SCAN-D4": 7.07, "B2GP-PLYP-D3(BJ)": 7.07, "CCSD(T)": 7.11}, "agreement": "They agree on its sign, and span 0.04 eV (1% of ωB97M-V's).", "of_which_eV": {"spin–orbit": 0.0}}, "adiabatic_ionisation_energy": {"eV": {"ωB97M-V": 6.87, "PBE0-D3(BJ)": 6.85, "r²SCAN-D4": 6.84, "B2GP-PLYP-D3(BJ)": 6.88, "CCSD(T)": 6.92}, "agreement": "They agree on its sign, and span 0.08 eV (1% of ωB97M-V's).", "of_which_eV": {"zero-point": 0.04, "spin–orbit": 0.0}}, "the_ion's_relaxation_from_the_neutral's_structure_in_ωB97M-V_eV": -0.23, "the_orbital_that_is_emptied_in_ωB97M-V": {"percent_on": {"Zr 4d": 66, "Zr 5s": 30}, "rms_radius_Å": 1.6, "without_that_electron_it_is_a": "singlet"}}, "attachment": {"vertical_electron_affinity": {"eV": {"ωB97M-V": 0.45, "PBE0-D3(BJ)": 0.38, "r²SCAN-D4": 0.32, "B2GP-PLYP-D3(BJ)": 0.51, "CCSD(T)": 0.6}, "agreement": "They agree on its sign, and span 0.28 eV (62% of ωB97M-V's).", "of_which_eV": {"spin–orbit": 0.0}}, "adiabatic_electron_affinity": {"eV": {"ωB97M-V": 0.59, "PBE0-D3(BJ)": 0.53, "r²SCAN-D4": 0.5, "B2GP-PLYP-D3(BJ)": 0.63, "CCSD(T)": 0.73}, "agreement": "They agree on its sign, and span 0.23 eV (39% of ωB97M-V's).", "of_which_eV": {"zero-point": 0.06, "spin–orbit": 0.0}}, "anion's_vertical_detachment_energy": {"eV": {"ωB97M-V": 1.08, "PBE0-D3(BJ)": 0.99, "r²SCAN-D4": 0.92, "B2GP-PLYP-D3(BJ)": 1.11, "CCSD(T)": 1.22}, "agreement": "They agree on its sign, and span 0.30 eV (28% of ωB97M-V's).", "of_which_eV": {"spin–orbit": 0.0}}, "the_ion's_relaxation_from_the_neutral's_structure_in_ωB97M-V_eV": -0.09, "the_extra_electron's_orbital_in_the_relaxed_anion_in_ωB97M-V": {"percent_on": {"Zr 4d": 49, "Zr 5s": 43, "beyond the free atoms' filled and partly filled shells": 5}, "rms_radius_Å": 2.2, "without_that_electron_it_is_a": "doublet"}}, "breaking": {"a_threshold_is": "The least energy that an electron has to bring, for two parts at rest in their lowest forms. An ion can appear later than that, since no barrier or rate of breaking is calculated, and attachment happens only at the molecule's resonances, which aren't calculated either. A negative threshold means that the step gives out energy. To break a bond into neutrals or an ion pair, an electron usually has to excite the molecule first, which can take several eV more than the energy given. Only the breaks that are listed were calculated, and another, such as one within a ligand or the loss of H2 or HX, may need less.", "breaks": [{"parts": [{"species": "Zr(OH)2", "name": "dihydroxozirconium", "spins": {"Zr(OH)2": "triplet", "Zr(OH)2⁺": "doublet", "Zr(OH)2⁻": "doublet"}, "in_ωB97M-V_eV": {"adiabatic ionisation energy": 6.05, "adiabatic electron affinity": 0.65}}, {"species": "Cl", "name": "chlorine atom", "spins": {"Cl": "doublet", "Cl⁺": "triplet", "Cl⁻": "singlet"}, "in_ωB97M-V_eV": {"adiabatic ionisation energy": 12.99, "adiabatic electron affinity": 3.59}}], "thresholds": [{"bond dissociation energy at 0 K": "ZrCl(OH)2 → Zr(OH)2 + Cl", "eV": {"ωB97M-V": 5.52, "PBE0-D3(BJ)": 5.4, "r²SCAN-D4": 5.46, "B2GP-PLYP-D3(BJ)": 5.49, "CCSD(T)": 5.48}, "agreement": "They agree on its sign, and span 0.12 eV (2% of ωB97M-V's).", "of_which_eV": {"zero-point": -0.03, "spin–orbit": -0.05}}, {"dissociative ionisation": "e⁻ + ZrCl(OH)2 → Zr(OH)2⁺ + Cl + 2 e⁻", "eV": {"ωB97M-V": 11.56, "PBE0-D3(BJ)": 11.52, "r²SCAN-D4": 11.57, "B2GP-PLYP-D3(BJ)": 11.61, "CCSD(T)": 11.63}, "agreement": "They agree on its sign, and span 0.11 eV (1% of ωB97M-V's).", "of_which_eV": {"zero-point": 0.0, "spin–orbit": -0.04}, "dissociation_energy_of_ZrCl(OH)2⁺_into_these_in_ωB97M-V_eV": 4.69}, {"dissociative ionisation": "e⁻ + ZrCl(OH)2 → Zr(OH)2 + Cl⁺ + 2 e⁻", "eV": {"ωB97M-V": 18.5, "PBE0-D3(BJ)": 18.38, "r²SCAN-D4": 18.49, "B2GP-PLYP-D3(BJ)": 18.38, "CCSD(T)": 18.38}, "agreement": "They agree on its sign, and span 0.12 eV (1% of ωB97M-V's).", "of_which_eV": {"zero-point": -0.03, "spin–orbit": -0.02}, "dissociation_energy_of_ZrCl(OH)2⁺_into_these_in_ωB97M-V_eV": 11.63}, {"dissociative attachment": "e⁻ + ZrCl(OH)2 → Zr(OH)2⁻ + Cl", "eV": {"ωB97M-V": 4.86, "PBE0-D3(BJ)": 4.96, "r²SCAN-D4": 5.05, "B2GP-PLYP-D3(BJ)": 4.91, "CCSD(T)": 4.75}, "agreement": "They agree on its sign, and span 0.30 eV (6% of ωB97M-V's).", "of_which_eV": {"zero-point": -0.06, "spin–orbit": -0.05}, "dissociation_energy_of_ZrCl(OH)2⁻_into_these_in_ωB97M-V_eV": 5.46}, {"dissociative attachment": "e⁻ + ZrCl(OH)2 → Zr(OH)2 + Cl⁻", "eV": {"ωB97M-V": 1.93, "PBE0-D3(BJ)": 1.88, "r²SCAN-D4": 1.89, "B2GP-PLYP-D3(BJ)": 1.98, "CCSD(T)": 1.96}, "agreement": "They agree on its sign, and span 0.10 eV (5% of ωB97M-V's).", "of_which_eV": {"zero-point": -0.03, "spin–orbit": -0.01}, "dissociation_energy_of_ZrCl(OH)2⁻_into_these_in_ωB97M-V_eV": 2.53}, {"ion pair": "e⁻ + ZrCl(OH)2 → Zr(OH)2⁺ + Cl⁻ + e⁻", "eV": {"ωB97M-V": 7.98, "PBE0-D3(BJ)": 8.0, "r²SCAN-D4": 8.0, "B2GP-PLYP-D3(BJ)": 8.1, "CCSD(T)": 8.11}, "agreement": "They agree on its sign, and span 0.13 eV (2% of ωB97M-V's).", "of_which_eV": {"zero-point": 0.0, "spin–orbit": 0.0}}]}, {"parts": [{"species": "ZrCl(OH)", "name": "chloro(hydroxo)zirconium", "spins": {"ZrCl(OH)": "triplet", "ZrCl(OH)⁺": "doublet", "ZrCl(OH)⁻": "doublet"}, "in_ωB97M-V_eV": {"adiabatic ionisation energy": 6.64, "adiabatic electron affinity": 1.09}}, {"species": "OH", "name": "hydroxyl radical", "spins": {"OH": "doublet", "OH⁺": "triplet", "OH⁻": "singlet"}, "in_ωB97M-V_eV": {"adiabatic ionisation energy": 12.98, "adiabatic electron affinity": 1.7}}], "thresholds": [{"bond dissociation energy at 0 K": "ZrCl(OH)2 → ZrCl(OH) + OH", "eV": {"ωB97M-V": 5.72, "PBE0-D3(BJ)": 5.54, "r²SCAN-D4": 5.58, "B2GP-PLYP-D3(BJ)": 5.73, "CCSD(T)": 5.77}, "agreement": "They agree on its sign, and span 0.23 eV (4% of ωB97M-V's).", "of_which_eV": {"zero-point": -0.11, "spin–orbit": -0.01}}, {"dissociative ionisation": "e⁻ + ZrCl(OH)2 → ZrCl(OH)⁺ + OH + 2 e⁻", "eV": {"ωB97M-V": 12.35, "PBE0-D3(BJ)": 12.23, "r²SCAN-D4": 12.25, "B2GP-PLYP-D3(BJ)": 12.42, "CCSD(T)": 12.49}, "agreement": "They agree on its sign, and span 0.26 eV (2% of ωB97M-V's).", "of_which_eV": {"zero-point": -0.09, "spin–orbit": 0.0}, "dissociation_energy_of_ZrCl(OH)2⁺_into_these_in_ωB97M-V_eV": 5.48}, {"dissociative ionisation": "e⁻ + ZrCl(OH)2 → ZrCl(OH) + OH⁺ + 2 e⁻", "eV": {"ωB97M-V": 18.69, "PBE0-D3(BJ)": 18.49, "r²SCAN-D4": 18.57, "B2GP-PLYP-D3(BJ)": 18.66, "CCSD(T)": 18.7}, "agreement": "They agree on its sign, and span 0.21 eV (1% of ωB97M-V's).", "of_which_eV": {"zero-point": -0.15, "spin–orbit": -0.01}, "dissociation_energy_of_ZrCl(OH)2⁺_into_these_in_ωB97M-V_eV": 11.82}, {"dissociative attachment": "e⁻ + ZrCl(OH)2 → ZrCl(OH)⁻ + OH", "eV": {"ωB97M-V": 4.63, "PBE0-D3(BJ)": 4.69, "r²SCAN-D4": 4.73, "B2GP-PLYP-D3(BJ)": 4.7, "CCSD(T)": 4.62}, "agreement": "They agree on its sign, and span 0.11 eV (2% of ωB97M-V's).", "of_which_eV": {"zero-point": -0.13, "spin–orbit": -0.03}, "dissociation_energy_of_ZrCl(OH)2⁻_into_these_in_ωB97M-V_eV": 5.22}, {"dissociative attachment": "e⁻ + ZrCl(OH)2 → ZrCl(OH) + OH⁻", "eV": {"ωB97M-V": 4.01, "PBE0-D3(BJ)": 3.96, "r²SCAN-D4": 3.96, "B2GP-PLYP-D3(BJ)": 3.99, "CCSD(T)": 3.99}, "agreement": "They agree on its sign, and span 0.05 eV (1% of ωB97M-V's).", "of_which_eV": {"zero-point": -0.1, "spin–orbit": -0.01}, "dissociation_energy_of_ZrCl(OH)2⁻_into_these_in_ωB97M-V_eV": 4.61}, {"ion pair": "e⁻ + ZrCl(OH)2 → ZrCl(OH)⁺ + OH⁻ + e⁻", "eV": {"ωB97M-V": 10.65, "PBE0-D3(BJ)": 10.65, "r²SCAN-D4": 10.64, "B2GP-PLYP-D3(BJ)": 10.68, "CCSD(T)": 10.71}, "agreement": "They agree on its sign, and span 0.07 eV (1% of ωB97M-V's).", "of_which_eV": {"zero-point": -0.09, "spin–orbit": 0.0}}]}], "notes": ["In ωB97M-V the lowest dissociative ionisation here is e⁻ + ZrCl(OH)2 → Zr(OH)2⁺ + Cl + 2 e⁻, at 11.56 eV. It's the lowest in the other methods too.", "In ωB97M-V the lowest dissociative attachment here is e⁻ + ZrCl(OH)2 → Zr(OH)2 + Cl⁻, at 1.93 eV. It's the lowest in the other methods too."]}, "structures": [{"species": "ZrCl(OH)2", "spin": "doublet", "⟨S²⟩_in_ωB97M-V": 0.75, "in_ωB97X-D3(BJ)": {"parts": [{"part": "Zr", "count": 1, "Hirshfeld_charge_e": 0.66, "Hirshfeld_spin": 0.96}, {"part": "Cl", "count": 1, "distances_Å": {"Zr–Cl": 2.375}, "Hirshfeld_charge_e": -0.26, "Hirshfeld_spin": 0.01}, {"part": "OH", "count": 2, "distances_Å": {"Zr–O": 1.919}, "Hirshfeld_charge_e": -0.2, "Hirshfeld_spin": 0.01}], "angles_degrees": {"Cl–Zr–O": [120], "O–Zr–O": [120]}, "zero_point_energy_eV": 0.709, "harmonic_wavenumbers_cm⁻¹": "69 116 152 210 305 374 384 388 709 715 4004 4006", "atoms_Å": "Zr 0.000 0.000 0.000; Cl -2.238 -0.209 -0.766; O 0.438 -0.449 1.813; H 0.717 -0.655 2.701; O 1.371 0.616 -1.193; H 2.090 0.916 -1.741"}}, {"species": "ZrCl(OH)2⁺", "spin": "singlet", "starts_relaxed": {"by the learned potential": 30, "by DFT": 7}, "in_ωB97X-D3(BJ)": {"parts": [{"part": "Zr", "count": 1, "Hirshfeld_charge_e": 1.23}, {"part": "Cl", "count": 1, "distances_Å": {"Zr–Cl": 2.286}, "Hirshfeld_charge_e": -0.08}, {"part": "OH", "count": 2, "distances_Å": {"Zr–O": 1.858}, "Hirshfeld_charge_e": -0.07}], "angles_degrees": {"Cl–Zr–O": [112], "O–Zr–O": [113]}, "zero_point_energy_eV": 0.745, "harmonic_wavenumbers_cm⁻¹": "106 141 182 302 394 463 496 528 812 821 3884 3892", "atoms_Å": "Zr 0.000 0.000 0.000; Cl -2.040 0.987 -0.301; O 0.447 -0.150 1.797; H 0.736 -0.047 2.709; O 1.324 0.815 -1.016; H 2.015 1.361 -1.403"}}, {"species": "ZrCl(OH)2⁻", "spin": "singlet", "spins_relaxed": ["singlet", "triplet"], "electronic_energies_of_other_low_spins_over_this_one_eV": {"triplet": {"ωB97M-V": 0.53, "PBE0-D3(BJ)": 0.4, "r²SCAN-D4": 0.36, "B2GP-PLYP-D3(BJ)": 0.61}}, "starts_relaxed": {"by the learned potential": 52, "by DFT": 16}, "in_ωB97X-D3(BJ)": {"parts": [{"part": "Zr", "count": 1, "Hirshfeld_charge_e": 0.03}, {"part": "Cl", "count": 1, "distances_Å": {"Zr–Cl": 2.433}, "Hirshfeld_charge_e": -0.37}, {"part": "OH", "count": 2, "distances_Å": {"Zr–O": 1.986}, "Hirshfeld_charge_e": -0.33}], "angles_degrees": {"Cl–Zr–O": [121], "O–Zr–O": [117]}, "zero_point_energy_eV": 0.652, "harmonic_wavenumbers_cm⁻¹": "80 101 150 184 226 284 317 338 605 611 3796 3825", "atoms_Å": "Zr 0.000 0.000 0.000; Cl -1.932 -0.399 -1.424; O 0.410 -1.184 1.541; H 1.153 -1.787 1.419; O 0.982 1.724 -0.082; H 1.810 1.671 -0.578"}}], "notes_on_the_results": {"doubts": ["The methods disagree on the spin of Zr(OH)2: the singlet is lower in ωB97M-V, by up to 0.05 eV. The relaxed Zr(OH)2 is taken as the triplet in every method.", "The singlet of ZrCl(OH) lies too close to its triplet to be sure of its spin."]}, "run_times": ["ωB97X-D3(BJ) relaxations of a neutral species, with its vibrations, and its single points in four functionals and with spin–orbit coupling, and its ions at that structure, its Hartree–Fock orbitals and its dipole in small fields, in PySCF, 5 runs (1 to 6 atoms): 20 to 533 s each on 4 vCPUs (AMD EPYC).", "CCSD(T) in a quadruple-zeta basis, in PySCF, 6 runs (6 atoms): 96 to 289 s each on 16 vCPUs (AMD EPYC).", "search over the ions' shapes, conformers and spins, with the learned potential OrbMol-v2, 3 runs (4 to 6 atoms): 25 to 43 s each on 4 vCPUs (AMD EPYC, Intel Xeon).", "ωB97X-D3(BJ) relaxations of a cation, with its vibrations, and its single points in four functionals and with spin–orbit coupling, in PySCF, 5 runs (1 to 6 atoms): 14 to 360 s each on 4 vCPUs (AMD EPYC, Intel Xeon).", "ωB97X-D3(BJ) relaxations of an anion, with its vibrations, and its single points in four functionals and with spin–orbit coupling, in PySCF, 5 runs (1 to 6 atoms): 13 to 1,140 s each on 4 vCPUs (AMD EPYC).", "CCSD(T) in a quadruple-zeta basis, in PySCF, 6 runs (4 to 5 atoms): 124 to 856 s each on 8 vCPUs (AMD EPYC, Intel Xeon).", "CCSD(T) in a quadruple-zeta basis, in PySCF, 6 runs (1 to 2 atoms): 6 to 10 s each on 4 vCPUs (AMD EPYC).", "search over shapes, conformers and spins, with the learned potential OrbMol-v2 (4 atoms): 22 s on 4 vCPUs (AMD EPYC)."]}